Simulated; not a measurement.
{"formula": "NiIr", "space_group": "Pnma", "property": "orbital make-up of the electronic states", "method": {"name": "r²SCAN, with Löwdin's projections of the states", "program": "our DFT code", "known_error": "In our tests on 61 crystals, our DFT code and VASP agreed within 0.05 eV on a centre and 1 point on a share nine times in ten, but another choice of orbitals often changes a share by 10 to 60% of itself, and typically moves a centre by 0.1 eV, or by 0.3 for an early metal's d and 0.7 for a metal's p."}, "notes": ["Our DFT code projects the states on free atoms' orbitals, made orthogonal by Löwdin's method, and our own script averages over energy, so counts and shares are approximate.", "A shell's centre is the mean energy of the middle 80% of its filled states, over all its element's atoms, and its marks are the means around their 10% and 90% points. Its count includes its share of the bonds, so a formally empty shell has one too.", "Energies are from the Fermi level, and states are counted down to −12 eV. A shell may have gaps between its marks, so its centre is a mean and needn't be a level. Weight in a distant band can pull a mark far out, and the centre too.", "Densities of states are of both spins, and are converged to about 5%, except beside narrow peaks and in dips. Those at the Fermi level are averaged over about 0.1 eV, so beside a steep edge they take in its tail.", "The rest of the states lies in shells that aren't named, such as most elements' outer s, or in no orbital, as between the atoms. Most metals' empty p shells aren't projected on, so their neighbours' counts and shares take in part of that weight.", "These states are calculated without spin–orbit coupling, which would split Ir 5d."], "caution": "The crystal's structure or ground state is in some doubt; see the notes after the results.", "structure": {"cell": {"a": 4.527, "b": 4.272, "c": 5.15}, "sites": [["Ni", "4c", 0.0863, 0.25, 0.128], ["Ir", "4c", 0.0891, 0.25, 0.6281]], "relaxed_in": "r²SCAN", "starting_structure": "a calculated one from the Alexandria database"}, "values": {"filled_shells": {"Ni 3d": {"electrons_per_atom": 8.8, "centre_eV": -2.12, "lower_mark_eV": -4.5, "upper_mark_eV": -0.6}, "Ir 5d": {"electrons_per_atom": 7.9, "centre_eV": -3.98, "lower_mark_eV": -6.4, "upper_mark_eV": -0.8}}, "states_at_the_fermi_level_per_eV_per_atom": 1.17, "mean_states_per_eV_per_atom_in_ranges_from_the_fermi_level": {"−1.5 to 0 eV": 1.41, "−0.3 to 0 eV": 1.29, "0 to 0.3 eV": 1.19, "0 to 1.5 eV": 0.87}, "shares_at_the_fermi_level_percent": {"Ir 5d": 48, "Ni 3d": 47, "the rest": 5}, "states_at_the_fermi_level_per_eV_per_atom_of_its_element": {"Ni 3d": 1.1, "Ir 5d": 1.12}}, "ground_state": {"method": "r²SCAN", "program": "our DFT code", "energy_above_hull_meV_per_atom": 64, "magnetic_order": "ferromagnetic", "kind_of_order_is_decided_in_this_method": false}, "notes_on_the_results": {"notes": ["Within 1.5 eV of the Fermi level the density of states, per eV and atom and averaged over about 0.1 eV, is highest (1.58) at −0.55 eV. Within 1.5 eV of the Fermi level it is lowest (0.32) at the upper end of that range.", "The remaining notes are on the crystal's structure and ground state.", "The crystal lies 64 meV per atom above another structure of this formula, one from Alexandria in space group I4_1/amd.", "The magnetic order is undecided, since the lowest states are too close to rank with confidence. DFT often gives a metal weak moments that the real one lacks, so this one's may not be real.", "Spin–orbit coupling takes the ground state's largest spin moment from 0.34 to 0.21 μB."]}, "run_times": {"this_property": ["Our DFT code, r²SCAN single point with density of states (8 atoms, 448 k-points, 2,925-point k-mesh for the density of states, spin-polarised): 47 s on 16 vCPUs (AMD EPYC)."]}}